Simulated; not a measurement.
{"formula": "La2O2(SO4)", "space_group": "C2/c", "property": "point defect", "of": {"defect": "C on O's site", "site": ["O", "8f", 0.0888, 0.3657, 0.7931]}, "method": {"name": "r²SCAN supercell at one k-point, searched from several starting structures in PBEsol, relaxed in VASP, given its energies by single points in our DFT code, corrected for its size, and set against HSE06's band edges", "program": "VASP 6.6.1 for the supercells' structures, with our DFT code for their energies, our DFT code for the band edges and the permittivity, and pydefect 0.10.1 for the correction", "known_error": "Twenty-four acceptors' levels were 0.26 eV from measured ones on average, and mostly too deep; formation energies were 0.5 eV off for Schottky and Frenkel pairs, nearly all in halides, and a like calculation of neutral oxygen vacancies was 0.8 eV off. All those tests but the oxygen vacancies' had VASP's energies for the supercells, and not our DFT code's. The cells weren't relaxed again in our DFT code, which would usually change the energies only slightly. A capture's relaxation and emission peak are more sensitive to that."}, "notes": ["The remaining notes are on the crystal's structure and ground state.", "The gap in r²SCAN is typically 20 to 30% too narrow, by our tests."], "caution": "Some of these results are doubtful; see the notes after them.", "structure": {"cell": {"a": 14.409, "b": 4.288, "c": 8.389, "beta": 107.05}, "sites": [["La", "8f", 0.1673, 0.0057, 0.0836], ["S", "4e", 0, 0.442, 0.25], ["O", "8f", 0.001, 0.2387, 0.3941], ["O", "8f", 0.0888, 0.3657, 0.7931], ["O", "8f", 0.2473, 0.4869, 0.6236]], "relaxed_in": "r²SCAN", "starting_structure": "a calculated one from the Materials Project"}, "values": {"host_band_gap_eV": 6.79, "stable_charges": [4, 2, -1, -2], "further_charges_may_be_stable": true, "transition_levels": [{"charges": "+4/+2", "above_valence_band_eV": 2.08, "below_conduction_band_eV": 4.71}, {"charges": "+2/-1", "above_valence_band_eV": 3.19, "below_conduction_band_eV": 3.61}, {"charges": "-1/-2", "above_valence_band_eV": 3.56, "below_conduction_band_eV": 3.23}], "formation_energy_with_fermi_level_at_valence_band_top_eV": {"+4": -5.13, "+3": -2.74, "+2": null, "+1": 3.18, "0": 5.61, "-1": 8.58, "-2": 12.15}, "formation_energy_with_fermi_level_in_mid_gap_eV": 5.19, "growth_for_these_energies": {"favours_the_defect": "most", "chemical_potentials_from_elements_at_0_K_eV": {"C": -0.27, "O": -2.33}, "in_equilibrium_with": ["solid La₂(CO₃)₃ from our own calculations", "solid LaOS from the Materials Project", "solid La₂O₂S from the Materials Project"]}, "unpaired_electrons": {"+4": 0, "+2": null, "-1": 1, "-2": 0}, "capture_of_a_carrier": {"charge_before": -2, "captures": "hole", "zero_phonon_line_eV": 3.57, "relaxation_energy_eV": 1.09, "mean_phonon_energy_meV": 79, "huang_rhys_factor": 13.9, "classical_barrier_to_nonradiative_capture_eV": 1.4, "emission_peak_if_radiative_eV": 2.47, "emission_width_at_300_K_eV": 0.72}}, "ground_state": {"method": "r²SCAN", "program": "our DFT code", "energy_above_hull_meV_per_atom": 0, "magnetic_order": "none"}, "notes_on_the_results": {"notes": ["Charges from +4 to −2 were calculated, in a supercell of 72 atoms whose images lie 9.6 Å apart. There, at one mean-value k-point, away from Γ, VASP relaxed 25 defect structures with PBEsol, and then, with r²SCAN, the best at each charge that the defect held. A relaxation stops, often at its first step in the second functional, once it is predicted to gain under 4 meV more in the first or 8 meV in the second, and that gain is counted. One that runs out of steps may have up to 50 meV left. The size correction (after Kumagai and Oba) uses a static permittivity of 10.3 to 17.3 by axis. Of three sites it is on the one that is lowest at a charge of −2, by 0.71 and 2.68 eV in PBEsol. Its other charges were started only there, and on another site its levels may differ.", "Aligned by the mean electrostatic potential, HSE06's valence-band top lies 0.68 eV below r²SCAN's, and its conduction-band bottom 0.79 eV above r²SCAN's, whose gap is 5.33 eV with the supercell's settings. Unless it is said below, a deep level stays put while those edges move, so its depth changes by that edge's shift.", "The formation energies and levels are from single points in our DFT code with r²SCAN, at the same k-point, on the structures that VASP relaxed: the perfect cell's and the defect's at charges of +4, +3, +2, +1, 0, −1 and −2. The elements' energies are our DFT code's too, as the chemical potentials are. The structures, the spins, the orbitals that decide which states count and the relaxation that follows a capture are VASP's. So are r²SCAN's own gap and band edges above, and the energy by which the perfect crystal traps a carrier, which therefore compares only roughly with the energies here.", "The level (+4/+2) takes more than one electron at once (negative U), and there the charge +3 lies 0.31 eV higher. The level (+2/−1) takes more than one electron at once (negative U), and there the charge +1 lies 0.97 eV higher and 0 lies 0.21 eV higher.", "At a charge of −2, it has 1 S at 1.56 Å, where O had 1 S at 1.47 Å, and lies 0.5 Å off the site. At a charge of −1, with one unpaired electron and 63% of the atoms' spin on one C, it has 1 S at 1.62 Å, where O had 1 S at 1.47 Å, and lies 0.4 Å off the site. At a charge of +2, it has 2 O at 1.31 Å, where O had 1 S at 1.47 Å (of which 1 S is now 3.81 Å away), and lies 2.5 Å off the site, and 2 O atoms have moved 0.7 to 0.8 Å off their sites. At a charge of +4, it has 2 O at 1.26 Å, where O had 1 S at 1.47 Å (of which 1 S is now 1.87 Å away), and lies 0.8 Å off the site, and one O atom has moved 1.5 Å towards the defect's site.", "At a charge of −2 the defect can capture a hole from the valence-band top, which frees 3.57 eV. The atoms then move, by 2.7 amu^½ Å in mass-weighted distance, and give 1.09 eV to phonons, so the emission peaks at 2.47 eV. Of that relaxation, 0.40 eV is the correction for the cell's size, mostly for the ions' polarisation beyond it. The motion and its forces are only those within the cell. By the forces that set off that motion, the phonons' mean energy is 79 meV, and so the Huang–Rhys factor is 14. That makes the band 0.69 eV wide at half its height in the cold, and 0.72 eV at 300 K. The two states' parabolas cross 1.4 eV up, which is the classical barrier to capture without light. Any error in HSE06's gap passes into these energies. Stiff modes rule the phonons' mean energy, so the Huang–Rhys factor is a lower bound. The hole is taken from its band's edge, though by this method it first traps itself in this crystal, by 0.76 eV, which would lower the zero-phonon line by as much. In our tests in GaN, this method's emission peaks were 0.15 to 0.9 eV too low.", "Much of the conduction-band bottom lies on La, whose 4f levels r²SCAN misplaces, so the defect's levels are less sure than usual.", "O₂ is taken as no richer than at 1000 K and 1 bar, and all else is at 0 K. With the Fermi level near enough to the valence-band top, or less than 0.72 eV below the conduction-band bottom, its energy is below zero, so it would form until it had pushed the Fermi level back.", "The size correction reaches 2.0 eV, so the energy at a charge of +4 is less sure. No charge more positive than +4 was calculated, though it may reach one, so a level may be missing, and the formation energy too high. At a charge of +2 it has moved so far that it is really an interstitial beside a vacancy. Only the nearest neighbours are listed, so longer bonds may be left out. HSE06 often makes so wide a gap too narrow, by a few tenths of an eV or, in the widest, by over 2 eV, so levels may lie further from one edge or both than is given, and one just inside the true gap may be missed. The edges' error also passes into the formation energies of charged states, and of those with a shallow or localised carrier.", "With two or more holes, this defect may have a lower structure than the search found, since the atoms around it can then bond or move in more ways than were tried. So the values that this is likeliest to change aren't given, and the others are for the structures that were found."]}, "run_times": {"this_property": ["Our DFT code, r²SCAN single point, 9 runs: from 9 s (18 atoms, 36 k-points) to 2.7 min (72 atoms, 1 k-point, spin-polarised, charged cell) on 4 vCPUs, summing to 6.4 min.", "Our DFT code, HSE06 single point with band energies (18 atoms, 30 k-points, bands at 3 k-points): 90 s on 16 vCPUs (AMD EPYC).", "Our DFT code, r²SCAN single point with band energies (18 atoms, 80 k-points, bands at 4 k-points): 16 s on 4 vCPUs (AMD EPYC).", "Our DFT code, r²SCAN DFPT Γ-point phonons, permittivity and Born charges with their ground state (18 atoms, 36 k-points, further k-points of its own for the field's response): 34 s on 16 vCPUs (AMD EPYC).", "pydefect, finite-size charge corrections, 32 runs: 2 to 4 s each on 4 vCPUs, summing to 87 s.", "Its runs, timed or not, include those on the perfect crystal, and any on an element, but not those behind its hull of competing phases."]}}